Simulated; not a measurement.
{"formula": "HgCd3S4", "space_group": "P-43m", "property": "refractive index and optical absorption", "method": {"name": "r²SCAN+rVV10 by independent particles, moved to HSE06's gap, without excitons, local fields, phonons or spin–orbit coupling", "program": "dft", "known_error": "In our tests on 54 crystals with direct gaps over 1.2 eV, it missed the refractive index measured below the gap by 3% on average, while Abbe numbers were about a quarter too high, and absorption near the edge was often only half the measured."}, "notes": ["The onsets share the error of HSE06's gap. In our tests on 150 semiconductors to which it gave 1 to 4 eV, HSE06 missed the measured gap by 0.3 eV on average, and was up to about 1 eV too narrow in ionic ones.", "The remaining notes are on the crystal's structure and ground state.", "Without spin–orbit coupling, a narrow gap in r²SCAN+rVV10 of a compound of Sb, Te, Hg or Tl can be too wide as well as too narrow."], "caution": "Some of these results are doubtful; see the notes after them.", "structure": {"cell": {"a": 5.862}, "sites": [["Hg", "1a", 0, 0, 0], ["Cd", "3c", 0, 0.5, 0.5], ["S", "4e", 0.2518, 0.2518, 0.2518]], "relaxed_in": "r²SCAN+rVV10", "starting_structure": "a calculated one from the Alexandria database"}, "values": {"refractive_index_at_long_wavelengths": 2.42, "electronic_permittivity": 5.88, "refractive_index_at_589_nm": 2.64, "abbe_number": null, "onset_of_direct_absorption_at_1_per_μm_eV": 1.68, "onset_above_band_gap_eV": 0.02, "onset_of_direct_absorption_at_10_per_μm_eV": 2.9, "direct_absorption_at_589_nm_per_μm": 5.5, "efficiency_of_an_ideal_solar_cell_0.5_μm_thick_by_direct_absorption_percent": 28.6}, "ground_state": {"method": "r²SCAN+rVV10", "program": "dft", "energy_above_hull_meV_per_atom": 15, "magnetic_order": "none"}, "notes_on_the_results": {"notes": ["Every transition is moved up by 0.63 eV, which makes the least direct gap 1.66 eV, as in HSE06. That is also its band gap.", "The transition across r²SCAN+rVV10's least direct gap, at Γ, is allowed: its Kane energy 2|p|²/m is 7.9 eV, as a mean over polarisations. That is summed over the 3 transitions within about 0.03 eV of the lowest.", "Up to 9 eV, the mean ε₂, smoothed, has peaks of 5.2 at 4.0 eV, 9.1 at 6.6 eV, 7.8 at 7.9 eV and 7.7 at 8.6 eV.", "Light of 589 nm lies above the direct gap, so the index there is the real part of a complex one, which we haven't tested and which can change fast with the wavelength. The index doesn't rise from 656 nm to 486, where it is 2.67 and 2.60, so it has no Abbe number.", "Sunlight (AM1.5G) offers 23.6 mA/cm² above the band gap of 1.66 eV, of which a film 500 nm thick on a mirror, with no reflection at its front, absorbs 22.8. With only the radiative loss of a perfect absorber with that gap, a film's efficiency would be 28.6%."]}, "run_times": {"this_property": ["HSE06 single point (8 atoms, 5×5×5 k-mesh): 13 s on 16 vCPUs (AMD EPYC).", "r²SCAN+rVV10 single point with independent-particle optics, 2 runs (8 atoms, 5×5×5 k-mesh): 9 s (1 k-point for the optics, 13 empty bands) and 63 s (38 empty bands) on 4 vCPUs (AMD EPYC).", "Together these used 8.3 vCPU-minutes."]}}